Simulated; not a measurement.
{"formula": "AgGaS2", "space_group": "I-42d", "property": "refractive index and optical absorption", "method": {"name": "r²SCAN by independent particles, moved to HSE06's gap, without excitons, local fields, phonons or spin–orbit coupling", "program": "dft", "known_error": "In our tests on 54 crystals with direct gaps over 1.2 eV, it missed the refractive index measured below the gap by 3% on average, while Abbe numbers were about a quarter too high, and absorption near the edge was often only half the measured."}, "notes": ["The onsets share the error of HSE06's gap. In our tests on 80 compounds of Cu or Ag, HSE06 missed the measured gap by 0.35 eV on average, and was usually too narrow.", "The remaining notes are on the crystal's structure and ground state.", "r²SCAN puts Cu's and Ag's filled d levels too high, so such a compound's gap is typically 0.6 to 1.1 eV too narrow, and can close."], "structure": {"cell": {"a": 5.756, "c": 10.392}, "sites": [["Ag", "4a", 0, 0, 0], ["Ga", "4b", 0, 0, 0.5], ["S", "8d", 0.2893, 0.25, 0.125]], "relaxed_in": "r²SCAN", "starting_structure": "a calculated one from the Materials Project"}, "values": {"refractive_index_at_long_wavelengths": 2.43, "electronic_permittivity": 5.9, "refractive_index_at_589_nm": 2.6, "refractive_index_at_589_nm_by_polarisation": {"across c": 2.61, "along c": 2.58}, "birefringence_at_long_wavelengths": 0.054, "birefringence_at_589_nm": 0.031, "abbe_number": null, "onset_of_direct_absorption_at_1_per_μm_eV": 2.39, "onset_above_band_gap_eV": 0.14, "onset_of_direct_absorption_at_10_per_μm_eV": 3.53, "direct_absorption_at_589_nm_per_μm": 0, "efficiency_of_an_ideal_solar_cell_0.5_μm_thick_by_direct_absorption_percent": 14.2}, "measured": ["The measured electronic permittivity is 5.7, a mean over directions (quoted by Ghosh et al., arXiv:2401.16805, 2024).", "The measured refractive index is 2.295, for light of 10.5 μm polarised along c, by refraction in a prism (quoted by Durvasula and Murarka, GACIAC HB-84-01, 1984).", "The measured refractive index is 2.349, for light of 10.5 μm polarised in the basal plane, by refraction in a prism (quoted by Durvasula and Murarka, GACIAC HB-84-01, 1984).", "An index that is measured with visible or near-infrared light lies above its long-wavelength limit, and the more so the nearer the light is to the gap.", "Measured: electronic permittivity 5.7 (optical reflectivity).", "Measured: refractive index 2.4 (chalcopyrite).", "Measured: refractive index 2.3548 (single crystal, at 10000 nm, in the basal plane, 293 K).", "Measured: refractive index 2.399 (at 1064 nm, along c, 298 K).", "Measured: refractive index 2.52 (single crystal, at 694 nm, in the basal plane, 293 K).", "Measured: refractive index 2.32 (chalcopyrite).", "Measured: refractive index 2.3548 (at 10000 nm, in the basal plane).", "Measured: refractive index 2.507 (tetragonal (-42m), at 633 nm, along c).", "Measured: size of the birefringence 0.054 (ne < no).", "Measured: size of the birefringence 0.054 (at 10600 nm)."], "ground_state": {"method": "r²SCAN", "program": "dft", "energy_above_hull_meV_per_atom": 0, "magnetic_order": "none"}, "notes_on_the_results": {"notes": ["Every transition is moved up by 0.68 eV, which makes the least direct gap 2.25 eV, as in HSE06. That is also its band gap.", "The transition across r²SCAN's least direct gap, at Γ, is allowed: its Kane energy 2|p|²/m is 2.1 eV, as a mean over polarisations (0.00 across c and 6.3 along c).", "Some polarisation reaches 1 per μm at 2.27 eV, and at 2.54 eV all of them do, a spread of 0.27 eV. By axis, it is first reached at 2.54 eV across c and 2.27 eV along c.", "Up to 9 eV, the mean ε₂, smoothed, has peaks of 4.5 at 4.1 eV, 5.4 at 4.7 eV, 7.8 at 6.2 eV and 8.6 at 7.7 eV.", "The mean index rises by 0.1914 from 656 to 486 nm, for an Abbe number of 8.4, which doesn't count, since the crystal absorbs at or near those wavelengths.", "Sunlight (AM1.5G) offers 9.8 mA/cm² above the band gap of 2.25 eV, of which a film 500 nm thick on a mirror, with no reflection at its front, absorbs 7.9. With only the radiative loss of a perfect absorber with that gap, a film's efficiency would be 14.2%.", "The remaining notes are on the crystal's structure and ground state.", "The crystal's relaxation began in space group Cc with 8 atoms in the primitive cell, and ended within 0.03 Å of the higher symmetry of space group I-42d."]}, "run_times": {"this_property": ["HSE06 single point with band energies (8 atoms, 60 k-points, bands at 1 k-point): 43 s on 16 vCPUs (Intel Xeon).", "r²SCAN single point with independent-particle optics, 2 runs (8 atoms, 5×5×5 k-mesh): 15 s (1 k-point for the optics, 14 empty bands) and 3.8 min (34 empty bands) on 4 vCPUs (AMD EPYC).", "Together these used 28 vCPU-minutes."]}}